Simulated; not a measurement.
{"formula": "FeNi3Pd4", "space_group": "C2/m", "property": "electric field gradients and quadrupole couplings", "method": {"name": "r²SCAN", "program": "our DFT code", "known_error": "In our tests on 74 crystals, none a known magnet or with a U, 83 quadrupole couplings lay typically 10% from the measured ones, but small ones can be far off, and in four salts with nearly degenerate d orbitals Fe's Mössbauer splittings were mostly 1.6 to 3 times too large."}, "notes": ["The gradients are for atoms at rest. Vzz is the tensor's principal value of largest size. A coupling is the size of eQVzz/h, for the isotope's tabulated quadrupole moment Q (Stone, IAEA, INDC(NDS)-0833, 2021). A site's number counts its element's sites in the structure's order.", "The gradients are those of the magnetic state, whose order, uneven filling of the orbitals or slight distortion can give a site a gradient or an asymmetry that the structure's symmetry forbids. Where it makes a site's atoms differ, the largest is given. An NQR line leaves out the hyperfine field of that order, which would split it.", "The remaining notes are on the crystal's structure and ground state.", "r²SCAN puts the magnetic metals Cr, Fe and Co too low in energy beside many of their compounds, so one that has been made can seem unstable, most of all where that element is among its competing phases.", "r²SCAN can give a metal moments that are too large, or that the real one lacks, and can choose the wrong order."], "caution": "Some of these results are doubtful; see the notes after them.", "values": {"sites": {"Fe": {"Vzz_1e21_V_per_m2": -1.33, "asymmetry": 0.54}, "Ni1": {"Vzz_1e21_V_per_m2": 3.17, "asymmetry": 0.66, "Vzz_axis": "at 45° to its shortest bond (to Pd)", "isotope": "61Ni", "quadrupole_coupling_size_MHz": 12.4, "highest_NQR_line_MHz": 6.65}, "Ni2": {"Vzz_1e21_V_per_m2": -1.72, "asymmetry": 0.36, "Vzz_axis": "at 54° to its shortest bond (to Pd)", "isotope": "61Ni", "quadrupole_coupling_size_MHz": 6.73, "highest_NQR_line_MHz": 3.44}, "Pd1": {"Vzz_1e21_V_per_m2": 2.48, "asymmetry": 0.28, "isotope": "105Pd", "quadrupole_coupling_size_MHz": 39.5, "highest_NQR_line_MHz": 11.7}, "Pd2": {"Vzz_1e21_V_per_m2": 2.18, "asymmetry": 0.08, "isotope": "105Pd", "quadrupole_coupling_size_MHz": 34.8, "highest_NQR_line_MHz": 10.4}}}, "structure": {"cell": {"a": 8.157, "b": 3.818, "c": 7.629, "beta": 117.99}, "sites": [["Fe", "2a", 0, 0, 0], ["Ni", "2c", 0, 0, 0.5], ["Ni", "4i", 0.4987, 0, 0.7491], ["Pd", "4i", 0.2492, 0, 0.875], ["Pd", "4i", 0.2491, 0, 0.3755]], "relaxed_in": "r²SCAN", "starting_structure": "a calculated one from the Alexandria database"}, "ground_state": {"method": "r²SCAN", "program": "our DFT code", "energy_above_hull_meV_per_atom": 68, "magnetic_order": "ferromagnetic"}, "notes_on_the_results": {"notes": ["By Löwdin's projections, Ni1's d orbitals hold 8.77 electrons, and dxy + dx²−y² − (dxz + dyz)/2 − dz² is +0.13, with z along the axis of Vzz; Ni2's d orbitals hold 8.75 electrons, and dxy + dx²−y² − (dxz + dyz)/2 − dz² is −0.07, with z along the axis of Vzz. These counts move charge from anions to cations, so they compare only between sites with like neighbours, and to about 0.03 electron. A positive imbalance makes Vzz more positive, but uneven p orbitals, which aren't counted, often outweigh it.", "The gradient at Pd1 and Pd2 is what is left of large parts that cancel. In our repeats of gradients over 0.3 × 10²¹ V/m² that passed our other checks, our DFT code's and VASP's sizes differed by over a quarter at 3 of 36 sites of Pd and 12 of 55 of Pt.", "The gradient at Ni1 and Ni2 is less sure than the known error says. In our repeats of gradients over 0.3 × 10²¹ V/m² that passed our other checks, our DFT code's and VASP's sizes differed by over a quarter at 17 of 48 sites of Ni and 12 of 44 of Ir, against 4% of all others.", "At Fe, Pd1 and Pd2, a coarser mesh of k-points may change the gradient by up to a quarter, or by 0.04 × 10²¹ V/m² where it is small."]}, "run_times": {"this_property": ["Our DFT code, r²SCAN single point with electric field gradients, 2 runs (8 atoms, spin-polarised): 3.0 min (1,944 k-points) and 5.4 min (3,888 k-points) on 16 vCPUs (AMD EPYC).", "Our DFT code, r²SCAN single point (8 atoms, 882 k-points, spin-polarised): 88 s on 16 vCPUs (AMD EPYC).", "Together these used 2.6 vCPU-hours."]}}